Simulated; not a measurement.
{"formula": "Sr6PbO8", "space_group": "Fm-3m", "property": "effective masses", "method": {"name": "r²SCAN without spin–orbit coupling or phonons, as the bare bands' conductivity masses, averaged over each edge's carriers at 300 K", "program": "The DFT code and BoltzTraP2 26.3.1", "known_error": "We have no test on bands as narrow as its holes', whose masses depend strongly on the functional, and whose real carriers often hop as small polarons, while in our tests the electrons' masses of 12 semiconductors were 8% off HSE06's."}, "notes": ["The distance to the next band is the least at one k-point, among the states within 0.1 eV of the edge.", "The remaining notes are on the crystal's structure and ground state.", "The gap in r²SCAN is typically 20 to 30% too narrow, by our tests."], "values": {"electron_mass_mₑ": 0.43, "electron_density_of_states_mass_mₑ": 0.42, "effective_density_of_conduction_states_at_300_K_per_cm3": 6.8e+18, "conduction_bottom_at": "Γ", "distance_to_the_next_conduction_band_eV": 2.51, "hole_mass_mₑ": 5.5, "hole_density_of_states_mass_mₑ": 10, "effective_density_of_valence_states_at_300_K_per_cm3": 8.3e+20, "valence_top_at": "X", "distance_to_the_next_valence_band_eV": 0.0}, "structure": {"cell": {"a": 10.207}, "sites": [["Sr", "24d", 0, 0.25, 0.25], ["Pb", "4a", 0, 0, 0], ["O", "8c", 0.25, 0.25, 0.25], ["O", "24e", 0.219, 0, 0]], "relaxed_in": "r²SCAN", "starting_structure": "a calculated one from the Alexandria database"}, "ground_state": {"method": "r²SCAN", "program": "dft", "energy_above_hull_meV_per_atom": 18, "magnetic_order": "none"}, "run_times": {"this_property": ["r²SCAN single point with band energies, 2 runs (15 atoms, 4×4×4 k-mesh): 20 s (bands at 12 k-points) and 21 s (bands at 16 k-points) on 4 vCPUs (Intel Xeon).", "r²SCAN single point with band energies, 4 runs (15 atoms, 4×4×4 k-mesh): from 17 s (bands at 92 k-points) to 25 s (bands at 320 k-points) on 16 vCPUs (Intel Xeon), summing to 79 s.", "BoltzTraP2, band interpolation and Boltzmann transport (15 atoms, 12 bands, 275 irreducible k-points): 10 s on 4 vCPUs (AMD EPYC).", "Together these used 24 vCPU-minutes."]}}